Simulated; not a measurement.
{"formula": "Ca2LaRuO6", "space_group": "P-1", "property": "magnetic ground state among collinear orders", "method": {"name": "r²SCAN", "program": "dft", "known_error": "On insulators without a U in our tests, it told rightly whether a magnet has a net moment or is an antiferromagnet in 124 of 135, missed measured ordered moments by 0.4 μB on average, and gave an order to 9 of 22 that really have none. Its competing phases and elements may have used one too. Put on one zero, their energies agreed within 0.13 meV per atom in nine of ten, but about one magnetic run in fifty ended in another state."}, "notes": ["The moments are spins alone, and a site's is that within a sphere whose radius is about 0.4 of its atom's shortest bond. That holds only a third to three quarters of a 4d or 5d ion's spin.", "A label such as Ru1 counts that element's sites, in the structure's order."], "caution": "Some of these results are doubtful; see the notes after them.", "structure": {"cell": {"a": 5.601, "b": 5.851, "c": 8.095, "alpha": 89.43, "beta": 89.76, "gamma": 89.95}, "sites": [["Ca", "1a", 0, 0, 0], ["Ca", "1h", 0.5, 0.5, 0.5], ["Ca", "2i", 0.0166, 0.553, 0.2445], ["La", "2i", 0.4868, 0.0577, 0.2521], ["Ru", "1b", 0, 0, 0.5], ["Ru", "1e", 0.5, 0.5, 0], ["O", "2i", 0.0992, 0.0545, 0.7285], ["O", "2i", 0.176, 0.2754, 0.43], ["O", "2i", 0.2221, 0.3158, 0.058], ["O", "2i", 0.2912, 0.8243, 0.4598], ["O", "2i", 0.3269, 0.7815, 0.0579], ["O", "2i", 0.3863, 0.5389, 0.772]], "relaxed_in": "r²SCAN", "starting_structure": "a calculated one from the Alexandria database"}, "values": {"magnetic_order": "antiferromagnetic", "kind_of_order_is_decided_in_this_method": true, "net_moment_μB_per_formula_unit": 0.0, "site_moments_μB": {"Ru1": [1.6, -1.6], "Ru2": [1.6, -1.6], "O1": [0.1, -0.1], "O2": [0.12, -0.12], "O3": [0.14, -0.14], "O4": [0.11, -0.11], "O5": [0.09, -0.09], "O6": [0.11, -0.11]}, "list_of_orders": [{"order": "the ground state's order (spins opposed in all of the Ru1–Ru1 pairs at 5.60 Å, all of the Ru2–Ru2 pairs at 5.60 Å, half of the Ru1–Ru2 pairs at 5.71 Å, all at 5.74 Å and none at 5.76 Å)", "energy_meV_per_magnetic_atom": -14.7}, {"order": "spins opposed in all of the Ru1–Ru1 pairs at 5.60 Å, all of the Ru2–Ru2 pairs at 5.60 Å, half of the Ru1–Ru2 pairs at 5.71 Å, half at 5.74 Å and half at 5.76 Å", "energy_meV_per_magnetic_atom": -14.6}, {"order": "spins opposed in none of the Ru1–Ru1 pairs at 5.60 Å, all of the Ru2–Ru2 pairs at 5.60 Å, half of the Ru1–Ru2 pairs at 5.71 Å, half at 5.74 Å and half at 5.76 Å", "energy_meV_per_magnetic_atom": -14.4}, {"order": "parallel spins", "energy_meV_per_magnetic_atom": 0}]}, "ground_state": {"method": "r²SCAN", "program": "dft", "energy_above_hull_meV_per_atom": 0}, "notes_on_the_results": {"notes": ["By their coarse meshes of k-points, the list's energies can be several meV off.", "Spins are opposed in all of the Ru1–Ru1 pairs at 5.60 Å and in all of the Ru2–Ru2 pairs at 5.60 Å. The spins form alternating (1 −1 0) layers, 4.0 Å apart.", "This is the lowest state found from 15 collinear starts. The list's distances and energies, per Ru, are from rougher runs with fewer k-points, on the structure relaxed from parallel spins. With the full k-points, and relaxed only where that promised a gain, this state lies 14.6 meV per Ru below parallel spins. Relaxing this order promised next to no gain, so its structure is the one to which the parallel start relaxed. The list leaves out further states, from −14.4 up.", "Without a U, the gap in r²SCAN of a compound with moments on an open d shell can be several times too narrow.", "The ground state leaves out spin–orbit coupling, which is strong on Ru, and can change or remove the moments, and with them the order and any gap."]}}